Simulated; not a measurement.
{"formula": "Cs4CdF6", "space_group": "R-3c", "property": "relaxed structure and formation energy", "method": {"name": "r²SCAN", "program": "dft", "known_error": "On oxides and halides in our tests, it missed measured formation enthalpies by 0.07 eV per atom and volumes by 1% on average. Its competing phases and elements may have used any of our builds. Put on one zero, their energies agreed within 0.13 meV per atom in nine of ten, but about one magnetic run in fifty ended in another state."}, "notes": ["A learned potential took the relaxation's first steps, and DFT finished it. No distortion of lower symmetry was looked for, except any that an order of spins or orbitals brings, so the crystal may be unstable against one.", "The hull is built from a list of measured and predicted phases of these elements, in the same method. Most of those were relaxed by a learned potential and then loosely by DFT, which in a few left the potential's cell as it was.", "A label such as Cs1 counts that element's sites, in the structure's order.", "The formation energy is relative to bcc Cs, hcp Cd and F₂ molecules.", "Our list of phases has no other structure of this formula, so none was compared.", "The gap of a halide in r²SCAN is typically 25 to 35% too narrow, by our tests."], "structure": {"cell": {"a": 11.187, "c": 14.222}, "sites": [["Cs", "6a", 0, 0, 0.25], ["Cs", "18e", 0.3638, 0, 0.25], ["Cd", "6b", 0, 0, 0], ["F", "36f", 0.0192, 0.1733, 0.408]], "relaxed_in": "r²SCAN", "before_relaxation": {"source": "a calculated one from the Alexandria database", "space_group": "R-3c", "cell": {"a": 11.431, "c": 14.365}, "sites": [["Cs", "6a", 0, 0, 0.25], ["Cs", "18e", 0.3648, 0, 0.25], ["Cd", "6b", 0, 0, 0], ["F", "36f", 0.0216, 0.174, 0.4074]]}}, "values": {"formation_energy_eV_per_atom": -2.8, "energy_above_hull_meV_per_atom": 10, "cohesive_energy_eV_per_atom": 3.62, "band_gap_eV": 5.54, "gap_is_direct": true, "least_direct_gap_eV": 5.54, "density_g_per_cm3": 4.9, "volume_Å3_per_atom": 23.36, "magnetic_order": "none", "dimensions_of_bonding": 3, "is_polar": false, "nearest_neighbours_Å": {"Cd–F": 2.26, "Cs–F": 2.91}, "neighbours": {"Cs1": "6 F at 2.91 Å", "Cs2": "8 F at 3.03 to 3.18 Å", "Cd": "6 F at 2.26 Å [CdF₆ octahedron]", "F": "1 Cd at 2.26 Å and 5 Cs at 2.91 to 3.18 Å"}, "shortest_distances_of_other_pairs_Å": {"Cs–Cd": 3.56}, "lowest_mixture_of_other_formulas": [{"formula": "Cs2CdF4", "space_group": "I4/mmm", "share_of_atoms": 0.636, "formation_energy_eV_per_atom": -2.783, "structure_is_by_analogy": true}, {"formula": "CsF", "space_group": "Fm-3m", "share_of_atoms": 0.364, "formation_energy_eV_per_atom": -2.856, "structure_is_from": "the Materials Project"}], "energy_above_that_mixture_meV_per_atom": 10}, "notes_on_the_results": {"notes": ["The relaxed crystal is itself among the listed phases, one from Alexandria.", "No moments survive from a start with parallel spins.", "The band gap is direct, at Γ."]}, "run_times": {"relaxation_and_ground_state": ["The learned potential PET-MAD, first guess at the structure, which DFT may not use (22 atoms): 9 s on 4 vCPUs (Intel Xeon).", "r²SCAN single point (22 atoms, 3×3×3 k-mesh, spin-polarised): 28 s on 4 vCPUs (Intel Xeon).", "r²SCAN single point (22 atoms, 108 k-points): 11 s on 16 vCPUs (AMD EPYC).", "r²SCAN relaxation (22 atoms, 3×3×3 k-mesh, 5 steps): 10 s on 16 vCPUs (Intel Xeon).", "r²SCAN single point with band energies (22 atoms, 3×3×3 k-mesh, bands at 27 k-points): 8 s on 16 vCPUs (AMD EPYC).", "r²SCAN single point with band energies (22 atoms, 3×3×3 k-mesh, bands at 3 k-points): 15 s on 4 vCPUs (Intel Xeon).", "Together these used 11 vCPU-minutes."]}}